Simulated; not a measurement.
{"formula": "ZnAl2Se4", "space_group": "I-4", "property": "elastic stiffness", "method": {"name": "r²SCAN, from the stresses under strains of about 1% with the atoms relaxed, at 0 K", "program": "dft", "known_error": "In our tests of r²SCAN on semiconductors and insulators without moments, the bulk modulus was typically 6% from the measured one (167 crystals), and the shear modulus 4%, mostly too high (57)."}, "notes": ["The constants are the independent ones, in Voigt's notation, with x along a and y in the plane of a and b.", "The first three moduli are a polycrystal's, as Hill's means of Reuss's and Voigt's bounds, and they give the sound speeds and the Debye temperature. The hydrostatic bulk modulus is a single crystal's, in the limit of zero pressure. The minimum conductivity is Cahill's estimate of what vibrations alone would carry in the same solid fully disordered, at high temperature, and isn't the crystal's.", "An elastically stable crystal can still have unstable vibrations.", "The remaining notes are on the crystal's structure and ground state.", "The gap in r²SCAN is typically 20 to 30% too narrow, by our tests."], "caution": "The crystal's structure or ground state is in some doubt; see the notes after the results.", "values": {"bulk_modulus_GPa": 44.9, "shear_modulus_GPa": 27.6, "young_modulus_GPa": 68.7, "poisson_ratio": 0.25, "elastically_stable": true, "elastic_constants_GPa": {"C11": 66.1, "C12": 31.0, "C13": 35.2, "C33": 70.3, "C44": 38.9, "C66": 37.4, "C16": 0.8}, "density_g_per_cm3": 4.27, "hydrostatic_bulk_modulus_GPa": 44.8, "bulk_modulus_bounds_GPa": [44.8, 45.0], "shear_modulus_bounds_GPa": [25.4, 29.8], "universal_anisotropy_index": 0.87, "bulk_over_shear_modulus": 1.63, "young_moduli_along_x_y_z_GPa": [44.8, 44.8, 44.8], "linear_compressibilities_along_x_y_z_per_TPa": [8.07, 8.07, 6.14], "longitudinal_sound_speed_km_per_s": 4.37, "transverse_sound_speed_km_per_s": 2.54, "mean_sound_speed_km_per_s": 2.82, "debye_temperature_K": 290, "minimum_lattice_thermal_conductivity_W_per_m_K": 0.63}, "measured": ["Measured: bulk modulus 43.7 GPa (defect chalcopyrite, second-order Birch-Murnaghan fit, high-pressure X-ray diffraction).", "Measured: density 4.37 g/cm³ (chalcopyrite type).", "Measured: density 4.37 g/cm³ (direct experimental density, not x-ray)."], "structure": {"cell": {"a": 5.57, "c": 10.905}, "sites": [["Zn", "2a", 0, 0, 0], ["Al", "2b", 0, 0, 0.5], ["Al", "2c", 0, 0.5, 0.25], ["Se", "8g", 0.2384, 0.2514, 0.6313]], "relaxed_in": "r²SCAN", "starting_structure": "a measured one from the Crystallography Open Database"}, "ground_state": {"method": "r²SCAN", "program": "dft", "energy_above_hull_meV_per_atom": 0, "magnetic_order": "none"}, "notes_on_the_results": {"notes": ["The remaining notes are on the crystal's structure and ground state.", "Only estimates put some other structures of this formula higher, so one may still be lower. They rest partly on a stored DFT result in the DFT code's r²SCAN+rVV10, shifted by a fit to the scale of the DFT code's r²SCAN, and partly on a structure that a learned potential relaxed, and DFT didn't."]}, "run_times": {"this_property": ["r²SCAN relaxation in a fixed cell for the elastic constants, 4 runs (7 atoms, 128 k-points): from 15 s (3 steps) to 35 s (5 steps) on 16 vCPUs (AMD EPYC), summing to 1.7 min.", "r²SCAN relaxation in a fixed cell for the elastic constants (7 atoms, 128 k-points, 2 steps): 19 s on 4 vCPUs (AMD EPYC).", "Together these used 28 vCPU-minutes."]}}